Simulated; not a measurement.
{"formula": "KSbSe2", "space_group": "P-1", "property": "relaxed structure and ground state", "method": {"name": "r²SCANh", "program": "dft", "in_general": "The crystal is relaxed with density functional theory in a plane-wave PAW code, using r²SCANh, a hybrid of r²SCAN with a tenth of exact exchange, with spin. DFT starts from a learned potential's guess (PET-MAD or PET-OMat) where that lies near the starting structure, and from the starting structure too where the guess goes far. A few collinear magnetic orders are tried wherever a moment survives, and the relaxation keeps the starting symmetry unless such an order lowers it. All this is at 0 K, for perfectly ordered crystals, without zero-point energy, spin–orbit coupling, a Hubbard U or long-range dispersion forces. Here r²SCAN relaxes each crystal first and searches its magnetic orders. r²SCANh then relaxes it again on a coarser k-mesh, and its energy is corrected to the usual mesh by the change that r²SCAN shows between the two. That leaves an error of about 2 meV per atom in an insulator, and up to 20 in a metal. Where both functionals give a crystal no moments and a gap of over 0.15 eV, and r²SCAN shows that the coarser mesh displaces its structure, that is corrected in the same way."}, "structure": {"cell": {"a": 6.513, "b": 6.529, "c": 12.489, "alpha": 98.5, "beta": 99, "gamma": 102.82}, "sites": [["K", "2i", 0.0594, 0.3206, 0.1522], ["K", "2i", 0.4199, 0.7293, 0.5902], ["Sb", "2i", 0.0768, 0.1945, 0.6487], ["Sb", "2i", 0.494, 0.7799, 0.0898], ["Se", "2i", 0.0609, 0.2104, 0.4048], ["Se", "2i", 0.1047, 0.2121, 0.8774], ["Se", "2i", 0.4784, 0.8191, 0.8663], ["Se", "2i", 0.4855, 0.2497, 0.6734]], "relaxed_in": "r²SCANh", "starting_structure": "a measured one from the Crystallography Open Database", "before_relaxation": {"space_group": "P-1", "cell": {"a": 6.445, "b": 6.45, "c": 12.481, "alpha": 99.25, "beta": 99.44, "gamma": 103.16}, "sites": [["K", "2i", 0.0637, 0.3241, 0.1536], ["K", "2i", 0.4159, 0.7264, 0.5868], ["Sb", "2i", 0.0792, 0.1955, 0.6512], ["Sb", "2i", 0.4912, 0.7759, 0.086], ["Se", "2i", 0.0631, 0.2142, 0.4057], ["Se", "2i", 0.1036, 0.2157, 0.8792], ["Se", "2i", 0.4758, 0.8173, 0.8646], ["Se", "2i", 0.4909, 0.2526, 0.6762]]}}, "values": {"volume_Å3_per_atom": 31.39, "density_g_per_cm3": 4.22, "formation_energy_eV_per_atom": -0.83, "band_gap_eV": 2.24, "least_direct_gap_eV": 2.24, "magnetic_order": "none"}, "measured": ["Measured at an unlisted temperature: a = 6.445 Å, b = 6.450 Å, c = 12.481 Å, α = 99.25°, β = 99.44° and γ = 103.16° (Zeitschrift für Naturforschung B 32, 1346, 1977; COD 7221206). The relaxed volume is 3.0% larger. In the measured cell, the relaxed fractional coordinates put every atom within 0.05 Å of its measured place."], "notes_on_the_results": {"notes": ["Relaxed KSbSe₂: space group P-1, 16 atoms in the primitive cell, 31.39 Å³ per atom, 4.22 g/cm³", "Neighbours: K1 and K2 have 7 Se at 3.25 to 3.84 Å. Sb1 and Sb2 have 4 Se at 2.55 to 3.05 Å [SbSe₄, with angles of 87 to 179°]. Se1 has 2 Sb at 2.55 and 3.05 Å and 4 K (3 at 3.25 to 3.34 and 1 at 3.84 Å). Se2 and Se3 have 2 Sb at 2.55 to 2.83 Å (92 to 93° apart) and 3 K at 3.35 to 3.50 Å. Se4 has 2 Sb at 2.57 and 2.98 Å (89° apart) and 4 K at 3.31 to 3.73 Å. The shortest Sb–Sb distance is 3.89 Å, K–Sb 3.90 Å and K–K 3.91 Å.", "Formation energy: −0.830 eV per atom, from bcc K (space group Im-3m), rhombohedral Sb (space group R-3m) and trigonal Se (space group P3_121).", "Magnetism: no moments.", "r²SCAN had relaxed the crystal to 31.54 Å³ per atom.", "Band gap (r²SCANh): 2.24 eV, direct, at the zone-boundary point k = (0, 0.5, 0). The conduction bands are as low at a point near k = (−0.48, 0.23, 0.28), to within 0.01 eV. On this structure r²SCAN's gap is 1.75 eV, and its least direct gap is 1.77 eV. Here k is in the reciprocal axes of the conventional cell."]}, "run_times": {"this_calculation": ["r²SCAN single point, 3 runs (16 atoms): from 11 s to 21 s (both of those: 100 k-points) on 16 vCPUs, summing to 48 s.", "r²SCAN single point (16 atoms, 18 k-points): 7 s on 4 vCPUs (AMD EPYC).", "r²SCAN relaxation (16 atoms, 24 k-points, 9 steps): 27 s on 16 vCPUs (Intel Xeon).", "r²SCANh relaxation (16 atoms, 18 k-points, 5 steps): 56 s on 32 vCPUs (AMD EPYC).", "r²SCAN single point with band energies, 3 runs (16 atoms, 24 k-points): from 15 s (bands at 45 k-points) to 39 s (bands at 110 k-points) on 16 vCPUs (Intel Xeon), summing to 83 s.", "r²SCANh single point with band energies (16 atoms, 24 k-points, bands at 6 k-points): 39 s on 32 vCPUs (AMD EPYC).", "Together these used 93 vCPU-minutes."]}}